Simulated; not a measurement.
{"formula": "CeCuSb2", "space_group": "P4/nmm", "property": "plasma frequency and Fermi velocity", "method": {"name": "r²SCAN", "program": "The DFT code and BoltzTraP2 26.3.1", "known_error": "In our tests on 28 metals, its plasma frequencies missed the measured ones by 13% in the median and were mostly too high, most of all in the magnets Fe and FeSn, at 1.7 and 2.6 times the measured."}, "notes": ["The sums over the Fermi surface are at 300 K, without spin–orbit coupling, averaged over magnetic domains. The plasma frequency is Drude's, unscreened. All electrons are taken to have one mean free path λ, which isn't calculated. Correlations that make electrons heavier are left out.", "These are the figures of the magnetic order that is given, and can change much with that order.", "Where Ce's 4f states lie at the Fermi level, their correlation can make the real velocity and plasma frequency far lower.", "The remaining notes are on the crystal's structure and ground state.", "r²SCAN leaves the 4f electron of trivalent Ce at the Fermi level, which can make an insulator a metal. A partly filled 4f shell has several states in r²SCAN, and a calculation can end in one that is up to 0.1 eV per atom above the lowest.", "r²SCAN can give a metal moments that are too large, or that the real one lacks, and can choose the wrong order."], "caution": "Some of these results are doubtful; see the notes after them.", "structure": {"origin_choice": 2, "cell": {"a": 4.358, "c": 10.228}, "sites": [["Ce", "2c", 0.25, 0.25, 0.2495], ["Cu", "2a", 0.75, 0.25, 0], ["Sb", "2b", 0.75, 0.25, 0.5], ["Sb", "2c", 0.25, 0.25, 0.8511]], "relaxed_in": "r²SCAN", "starting_structure": "a calculated one from the Materials Project"}, "values": {"plasma_frequency_eV": 2.66, "rms_fermi_velocity_1e5_m_per_s": 3.52, "resistivity_times_mean_free_path_1e-16_ohm_m2": 32.2, "lowest_plasma_frequency_eV": 1.16, "highest_plasma_frequency_eV": 3.15, "resistivity_times_mean_free_path_along_best_axis_1e-16_ohm_m2": 24.9, "resistivity_times_mean_free_path_along_worst_axis_1e-16_ohm_m2": 79.1}, "ground_state": {"method": "r²SCAN", "program": "dft", "energy_above_hull_meV_per_atom": 0, "magnetic_order": "antiferromagnetic", "kind_of_order_is_decided_in_this_method": false}, "notes_on_the_results": {"notes": ["The plasma frequency is 3.15 eV in the ab plane and 1.16 along c, with a root mean square of 2.66. On their own k-mesh, these sums have 0.53 states per eV and atom at the Fermi level.", "The resistivity times λ is 24.9 × 10⁻¹⁶ Ω m² in the ab plane and 79.1 along c, with a harmonic mean of 32.2.", "These figures aren't quite converged: between the two densest k-meshes that were used, the lowest, the middle and the highest plasma frequency differ by 0.07, 0.06 and 0.04 eV, and their root mean square by 2%.", "A check of the slopes at some points suggests that the interpolation makes the plasma frequency about 3% too low.", "The remaining notes are on the crystal's structure and ground state.", "The magnetic order is undecided, since the lowest states are too close to rank with confidence.", "An earlier run with moments ended about 31 meV per atom below the ground state that is given, in a state of the electrons that the final runs didn't find again. So the crystal's energy is probably too high by about that, and the differences between its magnetic orders are in doubt."]}, "run_times": {"this_property": ["r²SCAN single point with band energies, 73 runs (16 atoms, 216 k-points, spin-polarised): from 2.8 min (bands at 59 k-points) to 16 min (bands at 442 k-points) on 16 vCPUs, summing to 8.5 h.", "BoltzTraP2, band interpolation and Boltzmann transport, 5 runs (16 atoms, 16 bands): from 6 s (59 irreducible k-points) to 54 s (2,900 irreducible k-points) on 4 vCPUs (AMD EPYC), summing to 88 s.", "BoltzTraP2, band interpolation and Boltzmann transport, 2 runs (16 atoms, 16 bands): 3.4 min (7,959 irreducible k-points) and 16 min (16,470 irreducible k-points) on 32 vCPUs.", "Together these used 147 vCPU-hours."]}}